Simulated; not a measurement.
{"formula": "Rb4PuO5", "space_group": "I4/m", "property": "electric field gradients and quadrupole couplings", "method": {"name": "r²SCAN+U (U = 1 eV on Pu)", "program": "dft", "known_error": "In our tests on 74 crystals, none a known magnet or with a U, 83 quadrupole couplings lay typically 10% from the measured ones, but small ones can be far off, and in four salts with nearly degenerate d orbitals Fe's Mössbauer splittings were mostly 1.6 to 3 times too large."}, "notes": ["The gradients are for atoms at rest. Vzz is the tensor's principal value of largest size. A coupling is the size of eQVzz/h, for the isotope's tabulated quadrupole moment Q (Stone, IAEA, INDC(NDS)-0833, 2021). A site's number counts its element's sites in the structure's order.", "Spin–orbit coupling is left out, which can move the gradients at and beside Pu. In our tests it moved some heavy elements' by next to nothing, and Bi's in Bi₂Se₃ by over half.", "The gradients are those of the magnetic state, whose order, uneven filling of the orbitals or slight distortion can give a site a gradient or an asymmetry that the structure's symmetry forbids. Where it makes a site's atoms differ, the largest is given. An NQR line leaves out the hyperfine field of that order, which would split it.", "The remaining notes are on the crystal's structure and ground state.", "With spin–orbit coupling a gap in r²SCAN+U is usually too narrow, so it needn't be nearer the real one than the gap without.", "r²SCAN+U can choose the wrong magnetic order, or give one to a crystal that really has none."], "caution": "Some of these results are doubtful; see the notes after them.", "structure": {"cell": {"a": 10.256, "c": 4.442}, "sites": [["Rb", "8h", 0.2461, 0.4012, 0], ["Pu", "2a", 0, 0, 0], ["O", "2b", 0, 0, 0.5], ["O", "8h", 0.0762, 0.1818, 0]], "relaxed_in": "r²SCAN+U (U = 1 eV on Pu)", "starting_structure": "a guess, made by putting other elements into another crystal's structure, and relaxing or resizing it with learned potentials"}, "values": {"sites": {"Rb": {"Vzz_1e21_V_per_m2": 8.17, "asymmetry": 0.89, "Vzz_axis": "at right angles to c", "isotope": "87Rb", "quadrupole_coupling_size_MHz": 26.4, "highest_NQR_line_MHz": 14.8}, "Pu": {"Vzz_1e21_V_per_m2": null}, "O1": {"Vzz_1e21_V_per_m2": 4.02, "asymmetry": 0.81, "isotope": "17O", "quadrupole_coupling_size_MHz": 2.49, "highest_NQR_line_MHz": 0.679}, "O2": {"Vzz_1e21_V_per_m2": 4.47, "asymmetry": 0.79, "isotope": "17O", "quadrupole_coupling_size_MHz": 2.77, "highest_NQR_line_MHz": 0.758}}}, "ground_state": {"method": "r²SCAN+U", "program": "dft", "energy_above_hull_meV_per_atom": 6, "magnetic_order": "antiferromagnetic"}, "notes_on_the_results": {"notes": ["In 10²¹ V/m², Vzz comes out as +15.3 (asymmetry 0.67) at Pu. That isn't given as a value, since the f shell may be partly filled, and this calculation can't be relied on for which of its orbitals are filled.", "Where the asymmetry is near 1, Vzz's sign and axis say little.", "The remaining notes are on the crystal's structure and ground state.", "The ground state's moments on plutonium are the spins alone, without the orbital moments that spin–orbit coupling brings. The real moments on plutonium, and their order, may be quite different, or they may vanish.", "An order of the f orbitals shifts atoms by up to 0.01 Å, which is averaged out in the structure that is given.", "The electrons with a U may settle in several states, and this is the lowest that a search found in this cell."]}, "run_times": {"this_property": ["r²SCAN+U single point with electric field gradients (20 atoms, 96 k-points, spin-polarised): 84 s on 16 vCPUs (Intel Xeon)."]}}